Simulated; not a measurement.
{"formula": "SrRhCu", "space_group": "Imma", "property": "electric field gradients and quadrupole couplings", "method": {"name": "r²SCAN", "program": "dft", "known_error": "In our tests on 74 crystals, 83 quadrupole couplings of various elements lay typically 10% from the measured ones, and within 25% four times in five, though small ones can be far off."}, "notes": ["The gradients are for atoms at rest. Vzz is the tensor's principal value of largest size. A coupling is the size of eQVzz/h, for the isotope's tabulated quadrupole moment Q (Stone, IAEA, INDC(NDS)-0833, 2021)."], "caution": "Some of these results are doubtful; see the notes after them.", "structure": {"cell": {"a": 5.273, "b": 5.582, "c": 7.54}, "sites": [["Sr", "4e", 0, 0.25, 0.6274], ["Rh", "4a", 0, 0, 0], ["Cu", "4c", 0.25, 0.25, 0.25]], "relaxed_in": "r²SCAN", "starting_structure": "a calculated one from the Alexandria database"}, "values": {"sites": {"Sr": {"Vzz_1e21_V_per_m2": -0.82, "asymmetry": 0.37, "isotope": "87Sr", "quadrupole_coupling_size_MHz": 6.04, "highest_NQR_line_MHz": 0.995}, "Rh": {"Vzz_1e21_V_per_m2": -8.14, "asymmetry": 0.18}, "Cu": {"Vzz_1e21_V_per_m2": -5.99, "asymmetry": 0.52, "Vzz_axis": "at 42° to its shortest bond (to Cu)", "isotope": "63Cu", "quadrupole_coupling_size_MHz": 31.8, "highest_NQR_line_MHz": 16.6}}}, "ground_state": {"method": "r²SCAN", "program": "dft", "energy_above_hull_meV_per_atom": 15, "magnetic_order": "none"}, "notes_on_the_results": {"notes": ["By Löwdin's projections, Cu's d orbitals hold 9.73 electrons, and dxy + dx²−y² − (dxz + dyz)/2 − dz² is +0.04, with z along the axis of Vzz. These counts move charge from anions to cations, so they compare only between sites with like neighbours, and to about 0.03 electron. A positive imbalance makes Vzz more positive, but uneven p orbitals, which aren't counted, often outweigh it.", "At Sr and Rh, a coarser mesh of k-points may change the gradient by up to a quarter, or by 0.04 × 10²¹ V/m² where it is small."]}, "run_times": {"this_property": ["r²SCAN single point with electric field gradients (6 atoms, 3,888 k-points): 21 s on 16 vCPUs (AMD EPYC).", "r²SCAN single point with electric field gradients (6 atoms, 12×12×12 k-mesh): 27 s on 4 vCPUs (AMD EPYC).", "r²SCAN single point (6 atoms, 800 k-points): 27 s on 4 vCPUs (AMD EPYC).", "Together these used 9.2 vCPU-minutes."]}}